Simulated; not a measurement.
{"formula": "LuWO4", "space_group": "P2/c", "property": "relaxed structure and formation energy", "method": {"name": "r²SCAN+U (U = 3 eV on W)", "program": "dft", "known_error": "On oxides and halides with a U in our tests, it missed measured formation enthalpies by 0.03 eV per atom and volumes by 1% on average. Its competing phases and elements may have used any of our builds. Put on one zero, their energies agreed within 0.13 meV per atom in nine of ten, but about one magnetic run in fifty ended in another state."}, "notes": ["A learned potential took the relaxation's first steps, and DFT finished it. No distortion of lower symmetry was looked for, except any that an order of spins or orbitals brings, so the crystal may be unstable against one.", "The values with spin–orbit coupling rest on a further run, with no atom moved and the spins started along c. All the others leave it out.", "The hull is built from a list of measured and predicted phases of these elements, in the same method. Most of those were relaxed by a learned potential and then loosely by DFT, which in a few left the potential's cell as it was.", "The energies of the metals with a U, and of O₂, F₂ and Cl₂, each have a shift that is fitted to measured formation enthalpies.", "A label such as O1 counts that element's sites, in the structure's order.", "The formation energy is relative to hcp Lu (ferromagnetic in r²SCAN, unlike the real metal; the moments lower that metal by about 25 meV per Lu atom), W's fitted energy and O₂'s fitted energy.", "The relaxed crystal is itself among the listed phases, one from the Materials Project.", "The formation energy isn't corrected for spin–orbit coupling.", "The gap in r²SCAN+U may be too narrow, but a U on Mo or W can also open a gap in a crystal that is really a metal.", "The magnetic orders were compared without spin–orbit coupling, which is strong on W, and can change which is lowest.", "r²SCAN+U can choose the wrong magnetic order, or give one to a crystal that really has none.", "A U can give moments to a compound with one d electron that really has none, as it does the metal SrVO₃, and VO₂, whose ions really pair."], "caution": "Some of these results are doubtful; see the notes after them.", "values": {"formation_energy_eV_per_atom": -2.95, "energy_above_hull_meV_per_atom": 9, "band_gap_eV": 1.54, "gap_is_direct": false, "least_direct_gap_eV": 1.59, "density_g_per_cm3": 9.93, "volume_Å3_per_atom": 11.78, "magnetic_order": "antiferromagnetic", "kind_of_order_is_decided_in_this_method": true, "net_moment_μB_per_formula_unit": 0.0, "band_gap_with_spin_orbit_eV": 1.53, "dimensions_of_bonding": 3, "is_polar": false, "nearest_neighbours_Å": {"W–O": 1.86, "Lu–O": 2.24}, "neighbours": {"Lu": "8 O (2 at 2.24, 4 at 2.29 and 2 at 2.46 Å)", "W": "6 O (2 at 1.86, 2 at 1.95 and 2 at 2.23 Å)", "O1": "1 W at 1.86 Å and 2 Lu at 2.24 and 2.29 Å", "O2": "2 W at 1.95 and 2.23 Å and 2 Lu at 2.29 and 2.46 Å"}, "shortest_distances_of_other_pairs_Å": {"W–W": 3.37, "Lu–W": 3.45, "Lu–Lu": 3.63}, "lowest_mixture_of_other_formulas": [{"formula": "Lu2WO6", "space_group": "P2/c", "share_of_atoms": 0.75, "formation_energy_eV_per_atom": -3.283, "structure_is_from": "the Materials Project"}, {"formula": "WO2", "space_group": "P4_2/mnm", "share_of_atoms": 0.25, "formation_energy_eV_per_atom": -1.988, "structure_is_from": "the Materials Project"}], "energy_above_that_mixture_meV_per_atom": 9}, "structure": {"cell": {"a": 5.07, "b": 5.38, "c": 5.214, "beta": 96.29}, "sites": [["Lu", "2e", 0, 0.2348, 0.25], ["W", "2f", 0.5, 0.6978, 0.25], ["O", "4g", 0.2422, 0.0838, 0.6012], ["O", "4g", 0.2625, 0.4353, 0.9851]], "relaxed_in": "r²SCAN+U (U = 3 eV on W)", "before_relaxation": {"source": "a calculated one from the Materials Project", "space_group": "P2/c", "cell": {"a": 5.044, "b": 5.38, "c": 5.169, "beta": 96.91}, "sites": [["Lu", "2e", 0, 0.235, 0.25], ["W", "2f", 0.5, 0.6975, 0.25], ["O", "4g", 0.2401, 0.0816, 0.6035], ["O", "4g", 0.2611, 0.4344, 0.9893]]}}, "notes_on_the_results": {"notes": ["Through its 8 O, Lu shares edges with 4 Lu and 4 W, and corners with 4 W. Through its 6 O, W shares edges with 4 Lu and 2 W, and corners with 4 Lu.", "Learned potentials relaxed some other structures of this formula and put them higher, and DFT didn't calculate them, so one may still be lower. The nearest is in space group I4_1/a, and is estimated to lie about 45 meV per atom higher.", "Occupations of the d shells' natural orbitals, out of 1 for each spin, with U = 3 eV on W: W, majority 0.98, 0.36 × 2, 0.31, 0.29 and minority 0.35, 0.34, 0.28, 0.27, 0.20.", "The electrons with a U may settle in several states, and this is the lowest that a search found in this cell.", "The band gap is indirect, from the zone-boundary point k = (0, 0.5, 0.5) to Γ. The least direct gap lies at the zone-boundary point k = (0, 0.5, 0.5). Here k is in the reciprocal axes of the conventional cell.", "A U works against bonds between atoms of Mo or W, and favours moments in their place. In our tests the U stretched the Mo–Mo pairs of four halides 0.6 to 0.7 Å beyond their measured lengths, which r²SCAN alone missed by 0.2 to 0.3. It stretched two other crystals' by 0.2, and left several as they were. In this crystal, atoms of Mo or W have moments, and their polyhedra share edges or faces. Not all such neighbours really bond. But if these do, their moments, their couplings and the gap may be false, and a form with shorter bonds may be more stable. An oxide may also seem much more stable than it is: of 36 with such moments, the U lowered the energy above the hull in 28, and by over 100 meV per atom in 11."]}, "run_times": {"relaxation_and_ground_state": ["The learned potential PET-MAD, first guess at the structure, which DFT may not use (12 atoms): 9 s on 4 vCPUs (Intel Xeon).", "r²SCAN+U single point, 18 runs: from 10 s (12 atoms, 72 k-points, spin-polarised) to 47 s (12 atoms, 280 k-points, spin-polarised) on 4 vCPUs, summing to 6.8 min.", "r²SCAN+U single point, 6 runs (24 atoms, spin-polarised, light settings): from 8 s (48 k-points) to 12 s (36 k-points) on 16 vCPUs (AMD EPYC), summing to 62 s.", "r²SCAN+U search for the lowest filling of the orbitals, 2 runs (12 atoms, 3×3×3 k-mesh, spin-polarised, light settings): 21 s to 6.4 min each on 4 vCPUs.", "r²SCAN+U relaxation (12 atoms, 126 k-points, spin-polarised, 7 steps): 22 s on 16 vCPUs (Intel Xeon).", "r²SCAN+U relaxation (12 atoms, 72 k-points, spin-polarised, 6 steps): 51 s on 4 vCPUs (Intel Xeon).", "r²SCAN+U single point with band energies, 4 runs (12 atoms, spin-polarised): from 26 s (48 k-points, bands at 12 k-points) to 99 s (280 k-points, bands at 148 k-points) on 4 vCPUs, summing to 4.3 min.", "r²SCAN+U+SOC single point with band energies (12 atoms, 48 k-points, bands at 12 k-points): 83 s on 16 vCPUs (Intel Xeon).", "Together these used 2.0 vCPU-hours."]}}